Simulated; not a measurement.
{"formula": "Cs2AgPuI6", "space_group": "C2/m", "property": "relaxed structure and formation energy", "method": {"name": "r²SCAN+rVV10", "program": "dft", "known_error": "On compounds of Pa to Cm in our tests, with or without rVV10, it missed over 50 measured formation enthalpies by 0.07 to 0.08 eV per atom and 147 volumes by 2.2% on average."}, "notes": ["A learned potential took the relaxation's first steps, and DFT finished it. No distortion of lower symmetry was looked for, except any that an order of spins or orbitals brings, so the crystal may be unstable against one.", "The values with spin–orbit coupling rest on a further run, with no atom moved and the spins started along c. All the others leave it out. With Pa to Cm we haven't tested the coupling's effect on the formation energy against measurement, and it can differ much between functionals and between programs.", "The hull is built from a list of measured and predicted phases of these elements, in the same method. Most of those were relaxed by a learned potential and then loosely by DFT, which in a few left the potential's cell as it was.", "In our tests the cohesive energies of 22 transition metals missed by 0.4 eV per atom on average, and a compound carries its elements' errors in proportion.", "In our tests the cohesive energies of Th to Cm missed by up to 1 eV per atom.", "The density takes Pu's mass number as 244.", "A label such as I1 counts that element's sites, in the structure's order.", "The formation energy is relative to bcc Cs, fcc Ag, distorted δ-Pu (not its usual form, antiferromagnetic in r²SCAN+rVV10, unlike the real metal) and solid I₂.", "Our list of phases has no other structure of this formula, so none was compared.", "A partly filled 5f shell has several states in r²SCAN, and a calculation can end in one that is up to 0.1 eV per atom above the lowest, with another gap and another ranking of the magnetic orders. An order of the 5f electrons can distort a crystal far more here than it really does: in our tests it strained a cubic one by 3.5%.", "The moments on plutonium are the spins alone, without the orbital moment, which opposes the spin and is usually as large or larger. The real moments on plutonium, and their order, may be quite different, or they may vanish. With five 5f electrons plutonium's real moment is about 1 μB at most, and with six it is zero, so a larger spin here doesn't mean a larger real moment.", "Plutonium has no stable isotope, so this crystal is radioactive.", "With spin–orbit coupling a gap in r²SCAN+rVV10 is usually too narrow, so it needn't be nearer the real one than the gap without.", "r²SCAN+rVV10 can choose the wrong magnetic order, or give one to a crystal that really has none."], "caution": "Some of these results are doubtful; see the notes after them.", "values": {"formation_energy_eV_per_atom": -1.378, "energy_above_hull_meV_per_atom": 0, "cohesive_energy_eV_per_atom": 3.09, "band_gap_eV": 1.02, "gap_is_direct": false, "least_direct_gap_eV": 1.03, "density_g_per_cm3": 5.37, "volume_Å3_per_atom": 42.64, "magnetic_order": "ferromagnetic", "kind_of_order_is_decided_in_this_method": false, "net_moment_μB_per_formula_unit": 5.0, "formation_energy_with_spin_orbit_eV_per_atom": -1.355, "band_gap_with_spin_orbit_eV": 0.86, "dimensions_of_bonding": 3, "is_polar": false, "nearest_neighbours_Å": {"Ag–I": 3.01, "Pu–I": 3.07, "Cs–I": 4.06}, "neighbours": {"Cs": "12 I at 4.06 to 4.41 Å [CsI₁₂ anticuboctahedron]", "Ag": "6 I (2 at 3.01 and 4 at 3.06 Å) [AgI₆ octahedron]", "Pu": "6 I (4 at 3.07 and 2 at 3.08 Å) [PuI₆ octahedron]", "I1": "1 Ag at 3.01 Å, 1 Pu at 3.08 Å and 4 Cs (1 at 4.06, 2 at 4.20 and 1 at 4.41 Å)", "I2": "1 Ag at 3.06 Å, 1 Pu at 3.07 Å and 4 Cs at 4.15 to 4.28 Å"}, "shortest_distances_of_other_pairs_Å": {"Ag–Pu": 3.52}, "lowest_mixture_of_other_formulas": [{"formula": "Cs2PuI5", "space_group": "Pnma", "share_of_atoms": 0.8, "formation_energy_eV_per_atom": -1.646, "structure_is_from": "Alexandria"}, {"formula": "AgI", "space_group": "P6_3mc", "share_of_atoms": 0.2, "formation_energy_eV_per_atom": -0.269, "structure_is_from": "the Materials Project"}], "energy_above_that_mixture_meV_per_atom": -8}, "structure": {"cell": {"a": 14.445, "b": 8.383, "c": 7.047, "beta": 91.87}, "sites": [["Cs", "4i", 0.3346, 0, 0.2521], ["Ag", "2a", 0, 0, 0], ["Pu", "2c", 0, 0, 0.5], ["I", "4i", 0.1722, 0, 0.7706], ["I", "8j", 0.0869, 0.2593, 0.254]], "relaxed_in": "r²SCAN+rVV10", "before_relaxation": {"source": "a calculated one from the Alexandria database", "space_group": "P-3m1", "cell": {"a": 8.551, "c": 7.253}, "sites": [["Cs", "2d", "1/3", "2/3", 0.2547], ["Ag", "1a", 0, 0, 0], ["Pu", "1b", 0, 0, 0.5], ["I", "6i", 0.1689, 0.8311, 0.7515]]}}, "notes_on_the_results": {"notes": ["The crystal's relaxation began in space group P-3m1 with 10 atoms in the primitive cell, and didn't keep that symmetry.", "Through its 6 I, Ag shares faces with 2 Pu. Through its 6 I, Pu shares faces with 2 Ag. That count leaves out Cs.", "The magnetic order is undecided, since the lowest states are too close to rank with confidence.", "The band gap is indirect, from the zone-boundary point k = (0.5, 0.5, −0.5) to the zone-boundary point k = (0.5, 0.5, 0). Both edges of the gap belong to the majority spin. The least direct gap within one spin lies at the zone-boundary point k = (0.5, 0.5, −0.5). r²SCAN puts the filled 5f levels of plutonium too high and the empty ones too low, so the real gap may be much wider than r²SCAN's, as it was by 1.5 to 2 eV in our tests of three dioxides. Here k is in the reciprocal axes of the conventional cell."]}, "run_times": {"relaxation_and_ground_state": ["The learned potential PET-OMat, first guess at the structure, which DFT may not use (10 atoms): 7 s on 4 vCPUs (AMD EPYC).", "r²SCAN+rVV10 single point, 2 runs (10 atoms, spin-polarised): 61 s (48 k-points, light settings) and 1.9 min (36 k-points) on 4 vCPUs (Intel Xeon).", "r²SCAN+rVV10 single point, 6 runs (spin-polarised): from 12 s to 2.8 min (both of those: 20 atoms, 24 k-points, light settings) on 16 vCPUs, summing to 7.4 min.", "r²SCAN+rVV10 relaxation, 5 runs (spin-polarised): from 75 s (10 atoms, 48 k-points, 9 steps) to 10 min (20 atoms, 12 k-points, 12 steps) on 16 vCPUs, summing to 25 min.", "r²SCAN+rVV10 single point with band energies, 3 runs (10 atoms, spin-polarised): from 61 s (18 k-points, bands at 15 k-points) to 3.0 min (90 k-points, bands at 69 k-points) on 16 vCPUs (Intel Xeon), summing to 7.0 min.", "r²SCAN+rVV10+SOC single point with band energies, 2 runs (10 atoms, 18 k-points): 4.0 min (bands at 15 k-points) and 8.1 min (with a search for the band edges over many further k-points) on 16 vCPUs.", "Together these used 14 vCPU-hours."]}}